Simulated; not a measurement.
{"formula": "Cs2AgBiBr6", "space_group": "Fm-3m", "property": "the elastic constants, and the bulk, shear and Young's moduli, in a hybrid", "method": {"name": "small strains in a hybrid, starting from the crystal as relaxed in r²SCANh", "program": "dft", "run_in": "r²SCANh", "as_run": ["The DFT code strained the relaxed crystal in r²SCANh. Its stresses are corrected for a coarse k-mesh by runs of r²SCAN."], "in_general": "The crystal is strained slightly along each independent direction, in the hybrid that relaxed it and its own magnetic order. Each cell's atoms are relaxed on a coarse k-mesh, and r²SCAN's change of stress on a fine one corrects for that, except in a magnetic or correlated insulator, or where a strain nearly closes r²SCAN's gap. The moduli are Hill's means at 0 K. The DFT code relaxes the crystal and each strained cell's atoms, and gives the stresses. Our own scripts combine them and fit the constants."}, "notes": ["The DFT code strained the relaxed crystal in r²SCANh. Its stresses are corrected for a coarse k-mesh by runs of r²SCAN."], "values": {"bulk_modulus_in_GPa": 25, "shear_modulus_in_GPa": 10, "Young's_modulus_in_GPa": 26}, "structure": {"cell": {"a": 11.336}, "sites": [["Cs", "8c", 0.25, 0.25, 0.25], ["Ag", "4a", 0, 0, 0], ["Bi", "4b", 0.5, 0.5, 0.5], ["Br", "24e", 0.2487, 0, 0]], "relaxed_in": "r²SCANh", "starting_structure": "a calculated one from the Materials Project"}, "notes_on_the_results": {"notes": ["Elastic constants in GPa (atoms relaxed under strains of about 1%): C₁₁ = 41.6, C₁₂ = 16.3, C₄₄ = 8.0.", "A polycrystal, by Hill's mean: bulk modulus 24.8 GPa, shear modulus 9.6 GPa, Young's modulus 25.6 GPa, Poisson's ratio 0.33.", "Held at the hybrid's lattice and not its own, and with its atoms relaxed, r²SCAN gives a bulk modulus of 25.1 GPa and a shear modulus of 9.7 GPa."]}, "run_times": {"this_calculation": ["r²SCAN relaxation in a fixed cell for the elastic constants (10 atoms, 4×4×4 k-mesh, 3 steps): 11 s on 4 vCPUs (AMD EPYC).", "r²SCAN relaxation in a fixed cell for the elastic constants, 2 runs (10 atoms, 4×4×4 k-mesh, 4 steps): 15 s each on 16 vCPUs (AMD EPYC).", "r²SCANh relaxation in a fixed cell for the elastic constants, 2 runs (10 atoms, 16 k-points): 37 s (1 step) and 47 s (2 steps) on 16 vCPUs (AMD EPYC).", "r²SCAN single point for the elastic constants, 4 runs (10 atoms): from 4 s (16 k-points) to 8 s (4×4×4 k-mesh) on 4 vCPUs (AMD EPYC), summing to 25 s.", "Together these used 33 vCPU-minutes."]}}